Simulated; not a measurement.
{"formula": "Lu6WO12", "space_group": "R-3", "property": "orbital make-up of the electronic states", "method": {"name": "r²SCAN, with Löwdin's projections of the states", "program": "our DFT code", "known_error": "In our tests on 61 crystals, our DFT code and VASP agreed within 0.05 eV on a centre and 1 point on a share nine times in ten, but another choice of orbitals often changes a share by 10 to 60% of itself, and typically moves a centre by 0.1 eV, or by 0.3 for an early metal's d and 0.7 for a metal's p."}, "notes": ["Our DFT code projects the states on free atoms' orbitals, made orthogonal by Löwdin's method, and our own script averages over energy, so counts and shares are approximate.", "A shell's centre is the mean energy of the middle 80% of its filled states, over all its element's atoms, and its marks are the means around their 10% and 90% points. Its count includes its share of the bonds, so a formally empty shell has one too.", "What a shell has below the lowest energy that is counted, as in the 2s bands of N, O and F, is left out, so its count can be short.", "Energies are from the valence-band top, and states are counted down to −12 eV. A shell may have gaps between its marks, so its centre is a mean and needn't be a level. Weight in a distant band can pull a mark far out, and the centre too.", "The shares of the highest filled and the lowest empty state are means over any states that are degenerate with them. Those within 0.3 eV can differ, since a flatter band nearby can outweigh that state.", "The rest of the states lies in shells that aren't named, such as most elements' outer s, or in no orbital, as between the atoms. Most metals' empty p shells aren't projected on, so their neighbours' counts and shares take in part of that weight.", "The d shell of Lu is wide enough to take in part of the neighbours' states, so its weight in the filled states can be too high.", "r²SCAN puts Lu's filled 4f levels too high, so their centre is too shallow, and their share of the highest filled states can be too high.", "These states are calculated without spin–orbit coupling, which would split Lu 4f and W 5d.", "The remaining notes are on the crystal's structure and ground state.", "In a wide-gap oxide of Ti, V, Nb, Ta, Mo or W, the gap in r²SCAN is typically 0 to 15% below the measured edge of absorption, by our tests.", "With spin–orbit coupling a gap in r²SCAN is usually too narrow, so it needn't be nearer the real one than the gap without."], "values": {"filled_shells": {"Lu 5d": {"electrons_per_atom": 1.2, "centre_eV": -2.83, "lower_mark_eV": -4.5, "upper_mark_eV": -1.1}, "Lu 4f": {"electrons_per_atom": 14.0, "centre_eV": -1.74, "lower_mark_eV": -2.3, "upper_mark_eV": -1.2}, "W 5d": {"electrons_per_atom": 3.0, "centre_eV": -4.85, "lower_mark_eV": -5.3, "upper_mark_eV": -3.1}, "O 2p": {"electrons_per_atom": 4.9, "centre_eV": -2.38, "lower_mark_eV": -4.6, "upper_mark_eV": -0.6}}, "shares_within_0.3_eV_of_the_valence_band_top_percent": {"O 2p": 72, "Lu 4f": 23, "Lu 5d": 3, "the rest": 2}, "shares_within_0.3_eV_of_the_conduction_band_bottom_percent": {"W 5d": 64, "O 2p": 26, "Lu 5d": 6, "the rest": 5}, "shares_of_the_highest_filled_state_percent": {"O 2p": 74, "Lu 4f": 22, "Lu 5d": 2, "the rest": 2}, "shares_of_the_lowest_empty_state_percent": {"W 5d": 65, "O 2p": 23, "Lu 5d": 6, "the rest": 6}}, "structure": {"cell": {"a": 9.601, "c": 9.118}, "sites": [["Lu", "18f", 0.0395, 0.2535, 0.6422], ["W", "3a", 0, 0, 0], ["O", "18f", 0.0301, 0.2209, 0.3981], ["O", "18f", 0.0338, 0.1836, 0.8852]], "relaxed_in": "r²SCAN", "starting_structure": "a calculated one from the Alexandria database"}, "ground_state": {"method": "r²SCAN", "program": "our DFT code", "energy_above_hull_meV_per_atom": 0, "magnetic_order": "none"}, "run_times": {"this_property": ["Our DFT code, r²SCAN single point with density of states (19 atoms, 4×4×4 k-mesh, 9×9×9 k-mesh for the density of states): 32 s on 16 vCPUs (AMD EPYC)."]}}